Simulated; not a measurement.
{"subject": "A step of wet etching: the Si–Ge bond of SiH₂(OH)–GeH₃, attacked in water by NH₂O⁻, with 3 further water molecules", "context": "The cluster is a free molecule that stands for one site of SiGe, with no lattice to hold it. The etchant is met in alkalis with hydroxylamine. Clusters and etchants are crossed systematically, so this needn't be a workable etch, and one step's rate isn't a film's etch rate.", "cluster_smiles": "O[SiH2:1][GeH3:2]", "etchant_smiles": "[O-:3]N", "numbered_atoms": "1 is the centre, 2 leaves it, and 3 or an atom like it attacks. Protons on N, O, S and halogens are free to move, so the names are of the starting forms.", "total_charge": -1, "method": {"search": "A learned potential (OrbMol-v2), with a correction for the solvent that we fitted to DFT, searched at random for the complexes, intermediates and saddles, with protons passing directly or by way of the other molecules. It kept only paths on which the named etchant breaks the named bond, though a water may bind the centre too, and which leave the cluster's other bonds whole. So an attack by another of the molecules, on another bond or on a capping group may be faster. Most of that search ran on a quicker network that we taught to copy the potential, which then refined the lowest. All structures are closed shells, so no path by way of radicals, or of the solid's own electrons and holes, was searched.", "structures_and_vibrations": "B3LYP-D4 in PySCF, in a C-PCM continuum of water with SMD's radii (but at least 2 Å for metals), then converged the lowest candidates, followed each saddle downhill to both its ends by relaxations in short steps, and gave the vibrations, by differences of its forces. Its basis is def2-SVP on H to F, and def2-TZVP on heavier atoms without the main groups' f functions, with diffuse functions on N, chalcogens and halogens. Every structure, vibration and energy here is from DFT or beyond. ", "energies": "Final energies are single points by PySCF, in the def2-TZVPD basis with density fitting, in SMD's continuum of water at 25 °C, with SMD18's radii for Br and I and at least 2 Å for each metal. Elements past Kr have def2's scalar-relativistic core potentials, and there is no other relativity, no spin–orbit coupling and no counterpoise correction. The second continuum is C-PCM, with 1.2 times the van der Waals radii (1.32 Å for H, and at least 2.4 Å for metals) and no surface tensions. The values in a vacuum are on the same structures. There most ions with two or more negative charges don't bind their last electrons, which only the basis holds in. CCSD(T) is a composite estimate of its basis limit in a vacuum, with ωB97M-V's solvation energy added: Hartree–Fock in quadruple zeta, MP2's correlation extrapolated from triple and quadruple zeta (both by PySCF), and Psi4's DLPNO-CCSD(T) less its local MP2 in triple zeta, with its normal cut-offs, but for a tight one on pairs and looser ones on triples. The bases are jun-cc-pV(n+d)Z for H, B to F and Al to Cl, cc-pwCVnZ for the d block, and aug-cc-pwCVnZ less its highest diffuse shell for the heavier p block, with core potentials from Cu on. The d block's outer cores and the heavier p block's d shells are correlated, and other cores are frozen. On 14 small reactions of ours, the local approximation was 0.014 eV (0.6% of their mean size) from canonical CCSD(T) on average, and at most 0.04 eV (3%), and bound every complex a little too weakly.", "charges_and_bond_orders": "Charges, Wiberg's bond orders (both in intrinsic atomic orbitals) and frontier levels are ωB97M-V's in SMD. Atoms are numbered by their lines in that point's own structure, and angles are in degrees.", "free_energies": "A free energy adds to each method's energy the zero-point and thermal terms of a rigid rotor and harmonic oscillator, with Grimme's free-rotor entropy for soft modes, at 1 mol/L. Each state is the lowest arrangement that was found for it, with no symmetry number or entropy of conformers, so values are for one bond. Changes of conformer and of hydrogen bonds, the moves of protons away from an intermediate's centre or within the reactants' and products' complexes, and a metal's uptake of water are all taken to be fast.", "barriers_and_rates": "The barrier is the largest rise in free energy along the path, from the separate reactants, their complex, or any intermediate that is reached before that rise's top. B3LYP-D4, with estimated thermal terms, judges which minima off the path are so reached. But where such a minimum seemed deep enough to raise the barrier, and its way in lay within about 30 kJ/mol of that top, ωB97M-V at 25 °C settles it for all methods. Every method's barrier is along the path that is lowest by ωB97M-V, which needn't be its own lowest. Rates are Eyring's, with no tunnelling or recrossing. The continuum is that of pure water at 25 °C at every temperature, which is a rough stand-in for a hot or concentrated bath, and its own entropy is counted in the energy. Bringing molecules together costs a gas's entropy here, so a barrier from the separate reactants probably grows too fast with temperature, by roughly 15 kJ/mol in 100 K, and these rates give no reliable activation energy."}, "known_errors": "These calculations missed their check against measurements, in every method. On 31 measured rates of molecules in water, ωB97M-V's barriers are 13 kJ/mol (17%) off on average, which is over a hundredfold in rate. It orders 49 of 53 clearly different pairs of molecules' rates rightly, but its differences are about as far off as the measured ones are large. Against 19 etch rates of Si, Ge and their compounds, each taken as one site's barrier, it's 27 kJ/mol (30%) off, and orders only 16 of 21 clear pairs rightly, so it doesn't predict selectivities. Its 22 activation energies are 30 kJ/mol (51%) too low on average. No molecule tested an oxidation, fluoride's attack on Si, or any bond of Si or Ge but Si–O, and nothing tested HfO₂, ZrO₂, a low-k film or any III–V compound but AlN. For bonds of Ge, ωB97M-V rightly makes SiGe slower than Si in TMAH, but with a barrier 40 kJ/mol (46%) too high. That of Ge in H₂O₂ is 57 (83%) too high, which wrongly makes it slower than Si there, though it really etches far faster. In our own tests, three new searches in place of the one, with an earlier and less thorough way of following them up, moved 102 barriers by 4 kJ/mol (6%) on average, 13 of them by over 10, and by at most 26. Converging and vibrating the structures again in a triple-zeta basis on every atom moved 21 smaller cases' barriers by 1.2 kJ/mol (1.4%) on average, and by at most 4. The forces leave out the grid's response. Adding it, on a finer grid, moved 34 structures' free energies by 0.3 kJ/mol on average (0.4% of a typical barrier), and by at most 3.", "separate_reactants": {"about": "The zero of every level is the cluster alone at 1 mol/L, and the etchant together with its waters at 1 mol/L, each in the continuum. The etchant's waters are arranged as in a further search, for forms with fewer hydrogen bonds, whose softer vibrations lower the free energy. ", "cluster": {"centre": "Si2", "centre's_charge": 0.92, "centre's_neighbours": [{"atoms": "Si2–Ge3", "group": "GeH₃, which leaves", "length_ang": 2.392, "bond_order": 0.96, "charge": 0.18}, {"atoms": "Si2–O1", "group": "OH", "length_ang": 1.669, "bond_order": 0.75, "charge": -0.91, "hydrogen_bonds_accepted": 0, "angle_from_the_leaving_atom": 112}, {"atoms": "Si2–H5", "group": "H", "length_ang": 1.482, "bond_order": 0.93, "charge": -0.16, "angle_from_the_leaving_atom": 111}, {"atoms": "Si2–H6", "group": "H", "length_ang": 1.488, "bond_order": 0.9, "charge": -0.18, "angle_from_the_leaving_atom": 110}], "highest_filled_eV": -9.682, "lowest_empty_eV": 0.951}, "etchant_with_its_waters": {"molecules": "H₂NO⁻ + 3 H₂O", "highest_filled_eV": -8.154, "imaginary_modes_counted_as_real_per_cm": ["20i"]}}, "mechanism": "associative: the centre takes a new group, and the bond breaks afterwards", "lowest_path_found": [{"point": "the reactants' complex", "molecules": "GeSiH₅O⁻ + H₃NO + 3 H₂O", "free_energy_at_25_C_kJ_per_mol": {"ωB97M-V": -8.4, "PBE0-D3(BJ)": -11.3, "r²SCAN-D4": -12.7, "LC-ωPBE-D3(BJ)": -4.4, "ωB97M-V in C-PCM": -17.8}, "energy_without_thermal_terms_by_ωB97M-V_kJ_per_mol": -80.3, "centre": "Si2", "centre's_charge": 0.91, "centre's_neighbours": [{"atoms": "Si2–Ge3", "group": "GeH₃, which leaves", "length_ang": 2.403, "bond_order": 0.93, "charge": 0.13}, {"atoms": "Si2–O1", "group": "O", "length_ang": 1.612, "bond_order": 0.91, "charge": -1.04, "hydrogen_bonds_accepted": 3, "angle_from_the_leaving_atom": 111}, {"atoms": "Si2–H10", "group": "H", "length_ang": 1.498, "bond_order": 0.88, "charge": -0.2, "angle_from_the_leaving_atom": 107}, {"atoms": "Si2–H11", "group": "H", "length_ang": 1.498, "bond_order": 0.88, "charge": -0.2, "angle_from_the_leaving_atom": 107}]}, {"point": "saddle 1", "what": "Between the two ends of its descents, Si2–O4 forms and H9 moves from N5 to O1.", "unstable_mode_per_cm": "100i", "that_mode_mostly_changes": ["Si2–O4"], "free_energy_at_25_C_kJ_per_mol": {"ωB97M-V": 22.2, "PBE0-D3(BJ)": 22.4, "r²SCAN-D4": 18.2, "LC-ωPBE-D3(BJ)": 26.3, "ωB97M-V in C-PCM": 19.8}, "energy_without_thermal_terms_by_ωB97M-V_kJ_per_mol": -53.3, "centre": "Si2", "centre's_charge": 0.9, "centre's_neighbours": [{"atoms": "Si2–Ge3", "group": "GeH₃, which leaves", "length_ang": 2.388, "bond_order": 0.94, "charge": 0.17}, {"atoms": "Si2–O1", "group": "OH", "length_ang": 1.673, "bond_order": 0.75, "charge": -0.92, "hydrogen_bonds_accepted": 1, "angle_from_the_leaving_atom": 116}, {"atoms": "Si2–O4", "group": "O(N)", "length_ang": 2.417, "bond_order": 0.15, "charge": -0.64, "hydrogen_bonds_accepted": 2, "angle_from_the_leaving_atom": 79}, {"atoms": "Si2–H10", "group": "H", "length_ang": 1.509, "bond_order": 0.85, "charge": -0.23, "angle_from_the_leaving_atom": 104}, {"atoms": "Si2–H11", "group": "H", "length_ang": 1.486, "bond_order": 0.88, "charge": -0.2, "angle_from_the_leaving_atom": 114}]}, {"point": "intermediate 1", "what": "an adduct", "molecules": "GeSiH₈NO₂⁻ + 3 H₂O", "free_energy_at_25_C_kJ_per_mol": {"ωB97M-V": -8.6, "PBE0-D3(BJ)": -4.5, "r²SCAN-D4": -5.6, "LC-ωPBE-D3(BJ)": -2.9, "ωB97M-V in C-PCM": -7.1}, "energy_without_thermal_terms_by_ωB97M-V_kJ_per_mol": -79.6, "centre": "Si2", "centre's_charge": 0.94, "centre's_neighbours": [{"atoms": "Si2–Ge3", "group": "GeH₃, which leaves", "length_ang": 2.416, "bond_order": 0.9, "charge": 0.09}, {"atoms": "Si2–O1", "group": "OH", "length_ang": 1.777, "bond_order": 0.55, "charge": -0.97, "hydrogen_bonds_accepted": 0, "angle_from_the_leaving_atom": 95}, {"atoms": "Si2–O4", "group": "O(N)", "length_ang": 1.904, "bond_order": 0.43, "charge": -0.59, "hydrogen_bonds_accepted": 2, "angle_from_the_leaving_atom": 92}, {"atoms": "Si2–H10", "group": "H", "length_ang": 1.502, "bond_order": 0.86, "charge": -0.22, "angle_from_the_leaving_atom": 116}, {"atoms": "Si2–H11", "group": "H", "length_ang": 1.491, "bond_order": 0.87, "charge": -0.2, "angle_from_the_leaving_atom": 118}]}, {"point": "saddle 2", "what": "Between the two ends of its descents, Si2–Ge3 breaks.", "unstable_mode_per_cm": "70i", "that_mode_mostly_changes": ["Si2–Ge3"], "free_energy_at_25_C_kJ_per_mol": {"ωB97M-V": -4.2, "PBE0-D3(BJ)": 3.4, "r²SCAN-D4": 1.6, "LC-ωPBE-D3(BJ)": 18.0, "ωB97M-V in C-PCM": -14.2}, "energy_without_thermal_terms_by_ωB97M-V_kJ_per_mol": -70.2, "centre": "Si2", "centre's_charge": 1.24, "centre's_neighbours": [{"atoms": "Si2–Ge3", "group": "GeH₃, which leaves", "length_ang": 2.981, "bond_order": 0.36, "charge": -0.28}, {"atoms": "Si2–O1", "group": "OH", "length_ang": 1.676, "bond_order": 0.69, "charge": -0.89, "hydrogen_bonds_accepted": 1, "angle_from_the_leaving_atom": 87}, {"atoms": "Si2–O4", "group": "O(N)", "length_ang": 1.716, "bond_order": 0.61, "charge": -0.67, "hydrogen_bonds_accepted": 0, "angle_from_the_leaving_atom": 174}, {"atoms": "Si2–H10", "group": "H", "length_ang": 1.475, "bond_order": 0.87, "charge": -0.19, "angle_from_the_leaving_atom": 79}, {"atoms": "Si2–H11", "group": "H", "length_ang": 1.477, "bond_order": 0.85, "charge": -0.21, "angle_from_the_leaving_atom": 79}]}, {"point": "intermediate 2", "what": "an intermediate with the bond broken and a new group on the centre", "molecules": "SiH₅NO₂ + GeH₃⁻ + 3 H₂O", "free_energy_at_25_C_kJ_per_mol": {"ωB97M-V": -23.8, "PBE0-D3(BJ)": -15.7, "r²SCAN-D4": -21.0, "LC-ωPBE-D3(BJ)": 0.3, "ωB97M-V in C-PCM": -34.0}, "energy_without_thermal_terms_by_ωB97M-V_kJ_per_mol": -90.7, "centre": "Si2", "centre's_charge": 1.37, "centre's_neighbours": [{"atoms": "Si2–Ge3", "group": "GeH₃, which leaves", "length_ang": 4.414, "bond_order": 0, "charge": -0.38}, {"atoms": "Si2–O1", "group": "OH", "length_ang": 1.641, "bond_order": 0.77, "charge": -0.9, "hydrogen_bonds_accepted": 1, "angle_from_the_leaving_atom": 40}, {"atoms": "Si2–O4", "group": "O(N)", "length_ang": 1.672, "bond_order": 0.7, "charge": -0.66, "hydrogen_bonds_accepted": 0, "angle_from_the_leaving_atom": 124}, {"atoms": "Si2–H10", "group": "H", "length_ang": 1.474, "bond_order": 0.89, "charge": -0.18, "angle_from_the_leaving_atom": 131}, {"atoms": "Si2–H11", "group": "H", "length_ang": 1.479, "bond_order": 0.88, "charge": -0.2, "angle_from_the_leaving_atom": 70}], "imaginary_modes_counted_as_real_per_cm": ["47i"]}, {"point": "saddle 3", "what": "Between the two ends of its descents, H9 moves from O1 to Ge3.", "unstable_mode_per_cm": "1365i", "that_mode_mostly_changes": ["O1–H9", "Ge3–H9"], "free_energy_at_25_C_kJ_per_mol": {"ωB97M-V": -9.3, "PBE0-D3(BJ)": -5.6, "r²SCAN-D4": -17.3, "LC-ωPBE-D3(BJ)": 7.6, "ωB97M-V in C-PCM": -17.5}, "energy_without_thermal_terms_by_ωB97M-V_kJ_per_mol": -67.3, "centre": "Si2", "centre's_charge": 1.34, "centre's_neighbours": [{"atoms": "Si2–Ge3", "group": "GeH₃, which leaves", "length_ang": 4.106, "bond_order": 0, "charge": -0.1}, {"atoms": "Si2–O1", "group": "OH", "length_ang": 1.614, "bond_order": 0.88, "charge": -1.0, "hydrogen_bonds_accepted": 1, "angle_from_the_leaving_atom": 42}, {"atoms": "Si2–O4", "group": "O(N)", "length_ang": 1.686, "bond_order": 0.67, "charge": -0.66, "hydrogen_bonds_accepted": 0, "angle_from_the_leaving_atom": 125}, {"atoms": "Si2–H10", "group": "H", "length_ang": 1.482, "bond_order": 0.87, "charge": -0.2, "angle_from_the_leaving_atom": 133}, {"atoms": "Si2–H11", "group": "H", "length_ang": 1.486, "bond_order": 0.86, "charge": -0.23, "angle_from_the_leaving_atom": 69}], "other_changing_bonds": [{"atoms": "O1–H9", "length_ang": 1.271, "bond_order": 0.35}, {"atoms": "Ge3–H9", "length_ang": 1.821, "bond_order": 0.57}]}, {"point": "the products' complex", "molecules": "SiH₄NO₂⁻ + GeH₄ + 3 H₂O", "free_energy_at_25_C_kJ_per_mol": {"ωB97M-V": -92.2, "PBE0-D3(BJ)": -75.3, "r²SCAN-D4": -86.0, "LC-ωPBE-D3(BJ)": -81.6, "ωB97M-V in C-PCM": -87.3}, "energy_without_thermal_terms_by_ωB97M-V_kJ_per_mol": -151.6, "centre": "Si2", "centre's_charge": 1.33, "centre's_neighbours": [{"atoms": "Si2–Ge3", "group": "GeH₄, which leaves", "length_ang": 4.737, "bond_order": 0, "charge": 0.38}, {"atoms": "Si2–O1", "group": "O", "length_ang": 1.59, "bond_order": 0.99, "charge": -1.07, "hydrogen_bonds_accepted": 2}, {"atoms": "Si2–O4", "group": "O(N)", "length_ang": 1.697, "bond_order": 0.65, "charge": -0.67, "hydrogen_bonds_accepted": 0}, {"atoms": "Si2–H10", "group": "H", "length_ang": 1.492, "bond_order": 0.84, "charge": -0.24}, {"atoms": "Si2–H11", "group": "H", "length_ang": 1.49, "bond_order": 0.85, "charge": -0.23}]}], "barrier": {"at_25_C_kJ_per_mol": {"ωB97M-V": 30.6, "PBE0-D3(BJ)": 33.7, "r²SCAN-D4": 30.9, "LC-ωPBE-D3(BJ)": 30.7, "ωB97M-V in C-PCM": 37.7}, "range_over_the_methods_kJ_per_mol": 7.1, "that_range_as_percent_of_ωB97M-V's_barrier": 23, "by_ωB97M-V_it_runs": "from the reactants' complex to saddle 1", "its_parts_by_ωB97M-V_kJ_per_mol": {"energy_in_a_vacuum": 26.3, "the_continuum": 0.7, "zero_point_energy": -3.0, "thermal_enthalpy": -2.8, "minus_T_times_entropy": 9.3}, "the_same_rise_by_the_structures'_B3LYP-D4_kJ_per_mol": 43.6}, "rates": [{"celsius": 25, "barrier_by_ωB97M-V_kJ_per_mol": 30.6, "log10_of_the_rate_per_second_with_1_mol_per_L_of_etchant": {"ωB97M-V": 7.4, "PBE0-D3(BJ)": 6.9, "r²SCAN-D4": 7.4, "LC-ωPBE-D3(BJ)": 7.4, "ωB97M-V in C-PCM": 6.2}, "log10_of_the_dilute_rate_constant_from_the_separate_reactants_by_ωB97M-V_L_per_mol_s": 8.9}, {"celsius": 80, "barrier_by_ωB97M-V_kJ_per_mol": 33.8, "log10_of_the_rate_per_second_with_1_mol_per_L_of_etchant": {"ωB97M-V": 7.9, "PBE0-D3(BJ)": 7.7, "r²SCAN-D4": 8.1, "LC-ωPBE-D3(BJ)": 7.3, "ωB97M-V in C-PCM": 7.1}}], "net_reaction": {"about": "That bond's reaction with the neutral reagent, between separate molecules in the continuum with no explicit water, each at 1 mol/L but for water, which is pure. Against eight measured equilibria, ωB97M-V's net reactions are 28 kJ/mol (109%) too favourable for the four in which HF replaces a borate's OH, and 6 (47%) off on average for the rest.", "smiles": "NO + O[SiH2][GeH3] >> NO[SiH2]O + [GeH4]", "free_energy_at_25_C_kJ_per_mol": {"ωB97M-V": -91.1, "PBE0-D3(BJ)": -73.3, "r²SCAN-D4": -87.1, "LC-ωPBE-D3(BJ)": -80.5, "CCSD(T)": -88.3, "ωB97M-V in C-PCM": -92.3}, "energy_without_thermal_terms_by_ωB97M-V_kJ_per_mol": -88.3}, "other_saddles_or_held_points": {"about": "These are the structures' own B3LYP-D4 energies, with no thermal terms, above the reactants' complex. None is on the paths above.", "list": [{"between": ["the products' complex", "an intermediate with the bond broken and a new group on the centre"], "is_a_saddle": true, "energy_kJ_per_mol": 35.0, "changing_bonds_ang": ["Ge–H 1.86", "N–H 1.35"]}, {"between": ["an intermediate with the bond broken and a new group on the centre", "an adduct"], "is_a_saddle": true, "energy_kJ_per_mol": 52.3, "changing_bonds_ang": ["Si–Ge 2.99"]}, {"between": ["the reactants' complex", "an adduct"], "is_a_saddle": true, "energy_kJ_per_mol": 55.1, "changing_bonds_ang": ["Si–O 2.22"]}, {"between": ["intermediate 1", "an adduct"], "is_a_saddle": true, "energy_kJ_per_mol": 57.6, "changing_bonds_ang": ["O–H 1.22", "N–H 1.07", "O–H 1.65", "O–H 1.21"]}]}, "starts_in_the_search": 9406, "series": ["Si–GeH₃, with H or OH on the centre, in which what changes is the number of OH groups on the centre", "MH₂(OH)–M′H₃, in which what changes is the elements M and M′", "SiH₂(OH)–GeH₃ with each etchant"], "structures_ang": {"the separate cluster": ["O 0.333 -1.542 1.382", "Si -0.451 -0.952 0.032", "Ge 0.114 1.328 -0.421", "H 1.301 -1.498 1.406", "H -1.893 -1.094 0.346", "H -0.136 -1.789 -1.157", "H 1.632 1.480 -0.653", "H -0.284 2.247 0.753", "H -0.616 1.819 -1.689"], "the reactants' complex": ["O 0.094 -0.879 -0.460", "Si -0.844 -0.927 -1.770", "Ge -1.810 1.229 -2.208", "O 1.575 1.288 -0.166", "N 0.876 2.133 0.752", "O 0.903 -1.459 3.169", "O -0.886 0.223 1.799", "O 1.457 -2.765 0.731", "H 1.008 0.462 -0.261", "H -1.979 -1.896 -1.642", "H -0.109 -1.335 -3.010", "H -0.734 2.314 -2.460", "H -2.661 1.738 -1.018", "H -2.740 1.240 -3.448", "H 1.593 2.506 1.380", "H 0.535 2.932 0.208", "H 0.257 -0.815 2.798", "H 1.180 -1.972 2.377", "H -0.358 1.040 1.598", "H -0.679 -0.310 0.986", "H 0.947 -2.064 0.212", "H 2.374 -2.682 0.432"], "saddle 1": ["O 1.835 0.168 -0.942", "Si 0.541 1.226 -1.015", "Ge 0.145 2.539 0.940", "O -0.323 -0.453 0.493", "N 0.807 -1.079 1.104", "O -1.158 -2.244 -1.205", "O 1.237 -2.051 -2.639", "O -2.244 -0.145 2.227", "H 1.727 -0.444 -0.142", "H 1.097 2.212 -2.014", "H -0.698 0.771 -1.698", "H 0.662 4.000 0.836", "H -1.361 2.646 1.280", "H 0.835 1.927 2.183", "H 0.899 -0.703 2.054", "H 0.598 -2.077 1.214", "H -1.894 -1.861 -1.704", "H -0.876 -1.516 -0.553", "H 0.362 -2.200 -2.210", "H 1.580 -1.271 -2.156", "H -1.496 -0.251 1.550", "H -2.276 0.808 2.397"], "intermediate 1": ["O -0.977 -2.624 2.253", "Si -0.346 -1.397 1.133", "Ge -2.525 -0.709 0.349", "O 0.513 -0.039 0.112", "N 0.584 -0.216 -1.295", "O 2.436 1.618 -2.189", "O -0.457 2.456 0.498", "O 2.988 0.982 0.604", "H -1.417 -3.367 1.813", "H 0.376 -2.383 0.260", "H 0.250 -0.653 2.280", "H -2.553 0.214 -0.901", "H -3.463 -1.900 0.005", "H -3.285 0.083 1.448", "H -0.373 -0.150 -1.665", "H 0.877 -1.188 -1.459", "H 1.716 0.967 -1.928", "H 1.991 2.477 -2.238", "H -0.103 1.537 0.366", "H -1.399 2.381 0.290", "H 2.093 0.561 0.559", "H 3.075 1.351 -0.296"], "saddle 2": ["O -0.709 -1.072 0.262", "Si -0.144 -1.023 -1.316", "Ge -2.986 -0.716 -2.165", "O 1.517 -1.296 -0.982", "N 2.166 -0.262 -0.228", "O 0.641 -0.992 2.718", "O 1.108 2.250 0.309", "O 0.832 1.806 2.996", "H -1.664 -0.916 0.328", "H -0.307 -2.216 -2.169", "H -0.115 0.308 -1.955", "H -4.172 -1.784 -2.162", "H -3.916 0.570 -1.996", "H -2.850 -0.617 -3.752", "H 2.323 -0.655 0.706", "H 3.093 -0.169 -0.654", "H 0.174 -1.052 1.858", "H 1.651 2.115 3.410", "H 0.257 2.369 -0.139", "H 1.431 1.345 0.028", "H 0.740 -0.026 2.866", "H 0.929 2.032 2.036"], "intermediate 2": ["O -0.245 -1.672 -0.264", "Si 1.059 -1.862 -1.243", "Ge -2.792 0.291 -1.113", "O 2.461 -1.317 -0.515", "N 2.499 0.098 -0.253", "O 0.201 -1.029 2.483", "O 0.251 1.822 -0.299", "O 0.045 1.781 2.430", "H -0.951 -0.998 -0.520", "H 1.353 -3.295 -1.425", "H 0.834 -1.132 -2.509", "H -4.064 -0.531 -0.614", "H -3.366 1.720 -0.698", "H -3.247 0.377 -2.639", "H 2.768 0.168 0.733", "H 3.302 0.443 -0.788", "H 0.043 -1.271 1.548", "H -0.837 2.098 2.679", "H -0.536 1.296 -0.561", "H 1.011 1.187 -0.369", "H 0.130 -0.048 2.496", "H 0.080 1.873 1.443"], "saddle 3": ["O 0.561 -1.282 -0.999", "Si 1.775 -0.326 -1.464", "Ge -2.332 -0.316 -1.512", "O 2.725 0.213 -0.180", "N 2.043 1.053 0.767", "O 0.323 -1.940 1.600", "O -0.560 2.109 0.631", "O -1.374 0.119 2.467", "H -0.628 -0.888 -1.219", "H 2.799 -1.027 -2.274", "H 1.251 0.868 -2.178", "H -3.486 -0.842 -0.582", "H -2.561 1.241 -1.371", "H -2.979 -0.550 -2.928", "H 2.021 0.511 1.638", "H 2.690 1.828 0.936", "H 0.427 -1.747 0.629", "H -1.144 0.845 1.846", "H 0.356 1.731 0.550", "H -1.022 1.843 -0.181", "H -0.086 -2.818 1.640", "H -0.799 -0.627 2.183"], "the products' complex": ["O 1.278 -0.330 0.977", "Si 0.611 0.582 2.096", "Ge -1.304 -1.464 -1.724", "O -1.066 0.802 1.953", "N -1.477 1.579 0.813", "O 0.348 2.718 -1.078", "O 2.060 0.510 -1.356", "O 1.151 -2.959 1.025", "H -1.104 -0.028 -2.235", "H 1.194 1.955 2.131", "H 0.649 -0.017 3.460", "H -2.336 -2.183 -2.614", "H 0.032 -2.224 -1.782", "H -1.817 -1.429 -0.275", "H 0.638 -3.191 0.237", "H -2.073 0.950 0.265", "H -0.261 2.341 -0.396", "H 0.977 1.983 -1.259", "H 1.760 0.166 -0.450", "H 1.661 -0.099 -1.996", "H 1.185 -1.953 1.011", "H -2.105 2.292 1.197"]}, "run_times": ["search by a learned potential (OrbMol-v2) plus a model of solvation, 2 runs (13 to 22 atoms): 217 to 1,394 s each on 16 vCPUs (AMD EPYC).", "convergence of saddles, with the descents to their ends, by B3LYP-D4 in C-PCM water, in PySCF, 7 runs (22 atoms): 366 to 1,182 s each on 8 vCPUs (AMD EPYC, Intel Xeon).", "relaxation of the lowest candidates by B3LYP-D4 in C-PCM water, in PySCF, 4 runs (22 atoms): 226 to 365 s each on 8 vCPUs (AMD EPYC, Intel Xeon).", "vibrations by B3LYP-D4 in C-PCM water, in PySCF, 7 runs (22 atoms): 327 to 833 s each on 16 vCPUs (AMD EPYC, Intel Xeon).", "def2-TZVPD single points in PySCF, in four functionals in SMD water, and in ωB97M-V also in C-PCM and a vacuum, 16 runs (5 to 22 atoms): 25 to 689 s each on 4 vCPUs (AMD EPYC, Intel Xeon).", "search by a learned potential (OrbMol-v2) plus a model of solvation, 4 runs (5 to 9 atoms): 15 to 237 s each on 4 vCPUs (AMD EPYC, Intel Xeon).", "relaxation of the lowest candidates by B3LYP-D4 in C-PCM water, in PySCF, 5 runs (5 to 13 atoms): 22 to 147 s each on 4 vCPUs (AMD EPYC, Intel Xeon).", "vibrations by B3LYP-D4 in C-PCM water, in PySCF, 5 runs (5 to 13 atoms): 15 to 181 s each on 4 vCPUs (AMD EPYC, Intel Xeon)."]}